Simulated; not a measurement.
{"step": "Rh(CH3)Cl2* → RhCl2* + CH3*", "face": "RhAl(110)", "about": "Part of a network of reactions for the thermal atomic layer deposition of RhAl on itself. The slab was cut from the crystal at rev-vdW-DF2's lattice (a = 2.990 Å), and is 6.4 Å thick, with its lowest 50% of atoms held and Al and Rh outermost. In rev-vdW-DF2 it had the lowest surface energy of 8 endings of 5 low-index faces that aren't polar, each in its smallest cell, at chemical potentials midway between those of the film's equilibria with its two neighbouring solids. In rev-vdW-DF2's tests of this slab with Cl, CO and an adatom, a finer k-mesh than the energies' moved an energy of adsorption by up to 0.04 eV (2.3%), a wider cell (where the site was the same) by 0.009 eV (0.5%), and more held layers by 0.06 eV (3.7%), where the percentages are of those energies' mean size.", "method": "Plane-wave PAW DFT in our DFT code. rev-vdW-DF2 made the structures and vibrations, from starts that learned potentials proposed, and r²SCAN+rVV10, optB88-vdW and RPBE are single points on those structures. optB88-vdW is close kin to rev-vdW-DF2, so their agreement shows little, and RPBE has no dispersion, so it binds large fragments too weakly. A star marks what is adsorbed. Each fragment is alone in its cell on a clean face, where a film that grows is crowded and rough. Energies are electronic, with no zero-point energy unless they say so. The slab is Al32Rh32, with its lowest 32 atoms held, in a cell of 1.01 nm² by 25 Å, with a dipole correction. Its k-mesh is 2×2 shifted for structures and 3×3 for energies, which are extrapolated from a Gaussian smearing of 0.2 eV. Each energy had a search for lower electronic states. rev-vdW-DF2's also tested for a magnet, and the other methods have spin only where it found one. Wavenumbers are with the slab held still, so by the reduced mass the stretch of a bond to one of its atoms is too low, by up to about half where that atom is much the lighter. Reactants and products are each at their lowest found, and apart, from runs that aren't among those timed here. Atoms count as bonded within 1.22 times the sum of their covalent radii plus 0.1 Å, and hollows of different stacking aren't told apart.", "search": "The learned potential PET-MAD began 18 scans and 40 guesses with the bonds half made, and refined the lowest, which it also tried at 24 other places. Another learned potential climbed from 32 copies of the lowest tops. DFT tried 3 of the lowest paths, and a lower one may exist. Moves between sites and conformers are taken to be faster than the step. One calculator jumped between all these structures, which is the likely cause of any warning on its trajectory's energy.", "known_errors": ["Against 15 barriers of small molecules on Ru, Rh, Ir and NiAl, derived from measurements (three are those of functionals that match molecular beams, one of them RPBE), the mean absolute error was 0.41 eV (46% of the mean size) in rev-vdW-DF2, 0.50 (55%) in r²SCAN+rVV10, 0.35 (39%) in optB88-vdW and 0.16 (18%) in RPBE. On average rev-vdW-DF2 put the 7 from the gas 0.56 eV (77%) too low, the 5 splittings on the surface 0.29 eV (31%) too low and the 3 recombinations 0.28 eV (22%) too high. In rev-vdW-DF2, 29 differences between them of over 0.2 eV (0.87 on average) were 58% off, and 86% had the right sign. So rev-vdW-DF2 missed our pass mark (0.2 eV and 25%, with differences under 50% off and 85% right in sign). RPBE met it. Trends between faces are barely tested. No measured case had a halogen, a precursor or a large ligand, or was on Mo or a silicide.", "In all 26 whole reactions that were checked against tabulated enthalpies (of metal halides, carbonyls and RuO₄), all four methods put the way from the gaseous precursor to the film too far uphill, by a mean 1.6 to 1.9 eV a molecule (47% to 57% of the mean size). Their spread doesn't show this error, and how it's shared among the steps is unknown.", "A random 162 steps were searched again on PET-MAD alone, about three times as hard and from another seed. In rev-vdW-DF2 its top was over 0.1 eV lower (about 14% of a typical barrier) in 24, and that much higher in 11. Only 10 of the lower ones were converged saddles that lead to the products, and those were at most 0.5 eV lower.", "As a test of the program alone, VASP made r²SCAN+rVV10 single points on the same structures for 1099 steps of smaller fragments without spin. Its barriers differed from our DFT code's by a mean 0.004 eV (0.6% of their mean size), and by at most 0.03."], "outcome": "The top is a saddle that was converged on DFT's forces, with a negative curvature along its mode. DFT relaxations from its two sides gave the structures before and after it. Those could stop at 0.05 eV/Å, so either may be a shelf and no true minimum.", "top_above_the_reactants_eV": {"rev-vdW-DF2": 0.67, "r²SCAN+rVV10": 0.65, "optB88-vdW": 0.7, "RPBE": 0.88, "range": "0.23 eV, 32% of their mean size (0.05 eV without RPBE)"}, "reaction_energy_eV": {"rev-vdW-DF2": -0.29, "r²SCAN+rVV10": -0.41, "optB88-vdW": -0.24, "RPBE": -0.15, "range": "0.26 eV, 95% of their mean size (0.17 eV without RPBE)", "signs": "agree"}, "rates": {"about": "By transition-state theory, at kT/h over the highest in free energy of the top and the two sides, with no tunnelling, diffusion or count of equivalent paths. Where two fragments meet, a constant is per site, and is to be multiplied by both coverages. The adsorbate's atoms vibrate harmonically on a rigid slab, with imaginary modes and those under 50 cm⁻¹ raised to that, which understates the entropy of what is loosely bound.", "°C": [200, 300, 400], "forward": {"rev-vdW-DF2_zero_point_change_to_the_top_eV": -0.06, "rev-vdW-DF2_prefactor_over_the_top_at_300_°C_per_s": "1.7e+12", "log10_rate_constant_per_s": {"rev-vdW-DF2": [5.8, 6.9, 7.7], "r²SCAN+rVV10": [6.0, 7.1, 7.9], "optB88-vdW": [5.4, 6.6, 7.5], "RPBE": [3.5, 5.0, 6.1], "range": [2.5, 2.1, 1.8], "range_without_RPBE": [0.6, 0.5, 0.4]}}, "backward": {"rev-vdW-DF2_zero_point_change_to_the_top_eV": -0.01, "rev-vdW-DF2_prefactor_over_the_top_at_300_°C_per_s": "9.3e+12", "log10_rate_constant_per_s": {"rev-vdW-DF2": [2.9, 4.7, 5.9], "r²SCAN+rVV10": [1.8, 3.8, 5.1], "optB88-vdW": [3.0, 4.8, 6.0], "RPBE": [2.1, 4.0, 5.4], "range": [1.2, 1.0, 0.9], "range_without_RPBE": [1.2, 1.0, 0.9]}}}, "in_rev-vdW-DF2": {"apart": {"Rh(CH3)Cl2*": "Rh to 2 Al and 2 Rh; Cl to 1 Rh (×2)", "RhCl2*": "Rh to 2 Al and 2 Rh; Cl to 1 Rh (×2)", "CH3*": "C to 1 Al and 2 Rh"}, "along_the_path": {"before": {"eV_against_the_top_on_the_structures_mesh": -0.51, "parting_Rh1–C2_Å": 2.08, "bonded": "Rh to 2 Al and 2 Rh; Cl to 1 Al and 1 Rh (×2)"}, "top": {"eV_against_the_top_on_the_structures_mesh": 0.0, "parting_Rh1–C2_Å": 2.28, "bonded": "Rh to 2 Al and 2 Rh; C to 1 Rh; Cl to 1 Al and 1 Rh (×2)"}, "after": {"eV_against_the_top_on_the_structures_mesh": -0.38, "parting_Rh1–C2_Å": 3.35, "bonded": "Rh to 2 Al and 2 Rh; C to 1 Al and 1 Rh; Cl to 1 Al and 1 Rh (×2)"}}, "at_the_top": {"bonds_to_the_slab_Å": {"Rh1–Al(s)": [2.41, 2.48], "Rh1–Rh(s)": [2.83, 3.0], "C2–Rh(s)": [2.34], "Cl6–Rh(s)": [2.58], "Cl6–Al(s)": [2.6], "Cl7–Al(s)": [2.59], "Cl7–Rh(s)": [2.65]}, "own_bonds_Å": {"Rh1–C2": 2.28, "Rh1–H3": 1.97, "C2–H3": 1.14, "C2–H4": 1.1, "C2–H5": 1.1, "Rh1–Cl6": 2.44, "Rh1–Cl7": 2.41}, "bader_charge_e": -1.58, "bader_charges_e": {"Rh1": -0.33, "C2": -0.24, "H3": 0.01, "H4": 0.02, "H5": 0.03, "Cl6": -0.53, "Cl7": -0.53}, "work_function_eV": {"clean": 5.05, "with_it": 4.91}, "d_band_centre_of_the_bonded_atoms_when_clean_eV": -1.61, "largest_move_of_a_slab_atom_Å": 0.19, "wavenumbers_cm-1": "143i 52 69 79 112 147 155 163 182 192 250 319 325 616 658 1188 1315 1392 2557 2957 3044", "structure_Å": "Rh1 0.00 0.00 1.79; C2 1.35 -1.79 2.23; H3 0.80 -1.26 3.08; H4 1.00 -2.82 2.30; H5 2.41 -1.69 2.51; Cl6 2.06 1.27 2.10; Cl7 -2.20 -0.91 2.12; Al(s) 0.71 1.28 -0.12; Al(s) -0.93 -1.28 -0.11; Rh(s) 1.65 -1.36 -0.06; Rh(s) -1.86 1.27 -0.19; Rh(s) 3.37 1.13 -0.12; Rh(s) -3.56 -1.16 -0.13"}}, "run_times": ["a search for a fragment's poses with the learned potential PET-MAD (71 atoms): 286 s on 16 vCPUs (AMD EPYC).", "a search for a step's saddles with the learned potential PET-MAD (71 atoms): 711 s on 16 vCPUs (AMD EPYC).", "rev-vdW-DF2 search for a saddle and its ends in our DFT code, with the learned potential PET-MAD choosing the steps, 2 runs (71 atoms): 605 to 611 s each on 16 vCPUs (AMD EPYC, Intel Xeon).", "rev-vdW-DF2 relaxation of a slab in our DFT code (64 atoms): 21 s on 16 vCPUs (AMD EPYC).", "rev-vdW-DF2 single point on a slab in our DFT code, with a search for lower electronic states, 3 runs (64 to 71 atoms): 12 to 1,258 s each on 16 vCPUs (AMD EPYC, Intel Xeon).", "r²SCAN+rVV10 single point on a slab in our DFT code, with a search for lower electronic states, 2 runs (64 to 71 atoms): 72 to 96 s each on 16 vCPUs (AMD EPYC).", "optB88-vdW single point on a slab in our DFT code, with a search for lower electronic states, 2 runs (64 to 71 atoms): 21 to 36 s each on 16 vCPUs (AMD EPYC).", "RPBE single point on a slab in our DFT code, with a search for lower electronic states, 2 runs (64 to 71 atoms): 18 to 25 s each on 16 vCPUs (AMD EPYC).", "searches for saddles and their ends with a learned potential, and not DFT (71 atoms): 19 s on one shared H100.", "rev-vdW-DF2 force constants of an adsorbate by finite differences in our DFT code, 2 runs (71 atoms): 232 to 682 s each on 16 vCPUs (AMD EPYC, Intel Xeon)."]}